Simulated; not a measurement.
{"series": "On surfaces of HfO₂ that end in a halide, a metal atom takes 2 C₂H₅ in exchange for the surface's halide", "what_changes": "the face or the site", "about": "These values are gathered from the members' own records, and the series may have further members that aren't given here. A pair of members is compared in the methods that have both. The methods disagree on it if two put it in opposite orders, each by more than any stated margin, and it's otherwise too close to tell if one is within that margin. Signs are counted likewise. A percentage is null where the mean size is within the margin. Agreement between methods doesn't show that they're right.", "quantities": [{"quantity": "the energy to take up the last ligand from its acid, in eV", "methods_and_checks": ["A model of a step in thermal atomic layer etching. Materials and reagents are varied systematically, so this pair needn't be a known or workable etch. Each value is the energy of its equation's right side less the left, so a large positive one is a very unfavourable step. What isn't in square brackets is a gas. Each gas is the one written molecule, though some would condense or form dimers, as those of Al and Ga do strongly. Plane-wave PAW DFT, with no zero-point terms. Learned potentials proposed the structures, r²SCAN+rVV10 converged them, and any other method is a single point on those. RPBE has no dispersion term, so can put a state that dispersion binds, as it does a large adsorbed molecule, far too high. This sort missed our check against the temperatures at which chlorosilanes and TiCl₄ begin to etch fluoride powders, which tests only an order. Over 17 cases, the energy of an atom's whole removal from one flat face in r²SCAN+rVV10 put 28 of 38 like pairs (74%) in the measured order, where the mark was 75% and chance gives 50%. Those cases rest on seven slabs, and no other ligand or sort of surface was tested. With two or more ligands on the atom, one search alone can miss a far lower form. "], "members": [{"member": "amorphous HfO₂ with 6.7 F per nm²", "note": "[Hf with 1 C₂H₅] + C₂H₆ → [Hf with 2 C₂H₅] + HF. It starts from a rebuilt surface, 0.21 eV below the prepared one in r²SCAN+rVV10, in which the Hf atom has 5 F and 1 O as neighbours. An O and an F beside that atom have traded sites. With 2 C₂H₅, 1 of the surface's own O has changed site. That state's energy includes this, on which the methods can differ much. By a learned potential, the surface with 2 C₂H₅ on its Hf atom and 2 F fewer is metastable by about 0.5 eV. The whole face can rebuild to a lower form. Its own record lists a doubt.", "r²SCAN+rVV10": 2.87, "HSE06-D3(BJ)": 2.78, "rev-vdW-DF2": 2.8, "RPBE": 3.48, "ωB97M-V": 2.77}, {"member": "chlorinated monoclinic HfO₂(-111), with 9.2 Cl per nm²", "note": "[Hf with 1 C₂H₅] + C₂H₆ → [Hf with 2 C₂H₅] + HCl. It starts from a rebuilt surface, 0.76 eV below the prepared one in r²SCAN+rVV10, in which the Hf atom has already come out onto the surface, 3.2 Å from its site, and has 5 Cl and 1 O as neighbours. Some O and Cl have also changed sites. With 2 C₂H₅, a form with a ligand on a neighbouring atom may lie lower. Its own record lists a doubt.", "r²SCAN+rVV10": 2.32, "HSE06-D3(BJ)": 2.28, "rev-vdW-DF2": 2.24, "RPBE": 2.39, "ωB97M-V": 2.26}, {"member": "fluorinated monoclinic HfO₂(-111), with 18.3 F per nm²", "note": "[Hf with 1 C₂H₅] + C₂H₆ → [Hf with 2 C₂H₅] + HF. It starts from a rebuilt surface, 1.19 eV below the prepared one in r²SCAN+rVV10, in which the Hf atom has already come out onto the surface, 6.3 Å from its site, and has 6 F as neighbours. An O and an F have also traded sites 8 Å from that atom, which gives 0.2 eV of that gain. With 1 C₂H₅, 1 of the surface's own O has changed site. That state's energy includes this, on which the methods can differ much. With 1 C₂H₅, the Hf atom has moved 6.4 Å from its place in the rebuilt surface. With 2 C₂H₅, a form with a ligand on a neighbouring atom may lie lower. With 2 C₂H₅, 1 of the surface's own O has changed site. That state's energy includes this, on which the methods can differ much. With 2 C₂H₅, the Hf atom has moved 6.4 Å from its place in the rebuilt surface. The whole face can rebuild to a lower form. Its own record lists a doubt.", "r²SCAN+rVV10": 2.34, "HSE06-D3(BJ)": 2.22, "rev-vdW-DF2": 2.31, "RPBE": 2.59, "ωB97M-V": 2.27}], "agreement": {"margin": 0.03, "all methods but RPBE": {"on_each_member's_sign": {"agree": 3, "disagree": 0}, "on_each_pair's_order": {"agree": 2, "disagree": 1}}, "all methods": {"on_each_member's_sign": {"agree": 3, "disagree": 0}, "on_each_pair's_order": {"agree": 2, "disagree": 1}}, "HSE06-D3(BJ) against r²SCAN+rVV10": {"on_each_member's_sign": {"agree": 3, "disagree": 0}, "on_each_pair's_order": {"agree": 2, "disagree": 0, "too_close_to_tell": 1}, "mean_difference": -0.0833, "mean_absolute_difference_as_percent_of_the_mean_size": 3.3, "mean_absolute_difference_in_changes_between_members_as_percent_of_their_mean_size": 14.5}, "rev-vdW-DF2 against r²SCAN+rVV10": {"on_each_member's_sign": {"agree": 3, "disagree": 0}, "on_each_pair's_order": {"agree": 2, "disagree": 0, "too_close_to_tell": 1}, "mean_difference": -0.06, "mean_absolute_difference_as_percent_of_the_mean_size": 2.4, "mean_absolute_difference_in_changes_between_members_as_percent_of_their_mean_size": 9.1}, "ωB97M-V against r²SCAN+rVV10": {"on_each_member's_sign": {"agree": 3, "disagree": 0}, "on_each_pair's_order": {"agree": 2, "disagree": 0, "too_close_to_tell": 1}, "mean_difference": -0.0767, "mean_absolute_difference_as_percent_of_the_mean_size": 3.1, "mean_absolute_difference_in_changes_between_members_as_percent_of_their_mean_size": 7.3}, "RPBE against r²SCAN+rVV10": {"on_each_member's_sign": {"agree": 3, "disagree": 0}, "on_each_pair's_order": {"agree": 2, "disagree": 0, "too_close_to_tell": 1}, "mean_difference": 0.31, "mean_absolute_difference_as_percent_of_the_mean_size": 12.4, "mean_absolute_difference_in_changes_between_members_as_percent_of_their_mean_size": 98.2}}}, {"quantity": "the energy for the atom to leave with its ligands, in eV", "methods_and_checks": ["A model of a step in thermal atomic layer etching. Materials and reagents are varied systematically, so this pair needn't be a known or workable etch. Each value is the energy of its equation's right side less the left, so a large positive one is a very unfavourable step. What isn't in square brackets is a gas. Each gas is the one written molecule, though some would condense or form dimers, as those of Al and Ga do strongly. Plane-wave PAW DFT, with no zero-point terms. Learned potentials proposed the structures, r²SCAN+rVV10 converged them, and any other method is a single point on those. RPBE has no dispersion term, so can put a state that dispersion binds, as it does a large adsorbed molecule, far too high. This sort missed our check against the temperatures at which chlorosilanes and TiCl₄ begin to etch fluoride powders, which tests only an order. Over 17 cases, the energy of an atom's whole removal from one flat face in r²SCAN+rVV10 put 28 of 38 like pairs (74%) in the measured order, where the mark was 75% and chance gives 50%. Those cases rest on seven slabs, and no other ligand or sort of surface was tested. With two or more ligands on the atom, one search alone can miss a far lower form. "], "members": [{"member": "amorphous HfO₂ with 6.7 F per nm²", "note": "[Hf with 2 C₂H₅] → [vacancy] + HfF₂(C₂H₅)₂. It starts from a rebuilt surface, 0.21 eV below the prepared one in r²SCAN+rVV10, in which the Hf atom has 5 F and 1 O as neighbours. An O and an F beside that atom have traded sites. With 2 C₂H₅, 1 of the surface's own O has changed site. That state's energy includes this, on which the methods can differ much. Around the vacancy, 1 of the surface's own O has changed site. That state's energy includes this, on which the methods can differ much. By a learned potential, the surface with 2 C₂H₅ on its Hf atom and 2 F fewer is metastable by about 0.5 eV. The whole face can rebuild to a lower form. Its own record lists a doubt.", "r²SCAN+rVV10": 4.1, "HSE06-D3(BJ)": 3.85, "rev-vdW-DF2": 3.2, "RPBE": 0.83, "ωB97M-V": 4.3}, {"member": "chlorinated monoclinic HfO₂(-111), with 9.2 Cl per nm²", "note": "[Hf with 2 C₂H₅] → [vacancy] + HfCl₂(C₂H₅)₂. It starts from a rebuilt surface, 0.76 eV below the prepared one in r²SCAN+rVV10, in which the Hf atom has already come out onto the surface, 3.2 Å from its site, and has 5 Cl and 1 O as neighbours. Some O and Cl have also changed sites. With 2 C₂H₅, a form with a ligand on a neighbouring atom may lie lower. Around the vacancy, 1 of the surface's own O has changed site. That state's energy includes this, on which the methods can differ much. Its own record lists a doubt.", "r²SCAN+rVV10": 2.38, "HSE06-D3(BJ)": 2.61, "rev-vdW-DF2": 1.93, "RPBE": -0.07, "ωB97M-V": 2.64}, {"member": "fluorinated monoclinic HfO₂(-111), with 18.3 F per nm²", "note": "[Hf with 2 C₂H₅] → [vacancy] + HfF₂(C₂H₅)₂. It starts from a rebuilt surface, 1.19 eV below the prepared one in r²SCAN+rVV10, in which the Hf atom has already come out onto the surface, 6.3 Å from its site, and has 6 F as neighbours. An O and an F have also traded sites 8 Å from that atom, which gives 0.2 eV of that gain. With 2 C₂H₅, a form with a ligand on a neighbouring atom may lie lower. With 2 C₂H₅, 1 of the surface's own O has changed site. That state's energy includes this, on which the methods can differ much. With 2 C₂H₅, the Hf atom has moved 6.4 Å from its place in the rebuilt surface. The whole face can rebuild to a lower form. Its own record lists a doubt.", "r²SCAN+rVV10": 2.95, "HSE06-D3(BJ)": 2.62, "rev-vdW-DF2": 2.03, "ωB97M-V": 3.05}]}, {"quantity": "the energy of the whole removal from this site, in eV", "methods_and_checks": ["A model of a step in thermal atomic layer etching. Materials and reagents are varied systematically, so this pair needn't be a known or workable etch. Each value is the energy of its equation's right side less the left, so a large positive one is a very unfavourable step. What isn't in square brackets is a gas. Each gas is the one written molecule, though some would condense or form dimers, as those of Al and Ga do strongly. Plane-wave PAW DFT, with no zero-point terms. Learned potentials proposed the structures, r²SCAN+rVV10 converged them, and any other method is a single point on those. RPBE has no dispersion term, so can put a state that dispersion binds, as it does a large adsorbed molecule, far too high. This sort missed our check against the temperatures at which chlorosilanes and TiCl₄ begin to etch fluoride powders, which tests only an order. Over 17 cases, the energy of an atom's whole removal from one flat face in r²SCAN+rVV10 put 28 of 38 like pairs (74%) in the measured order, where the mark was 75% and chance gives 50%. Those cases rest on seven slabs, and no other ligand or sort of surface was tested. With two or more ligands on the atom, one search alone can miss a far lower form. "], "members": [{"member": "amorphous HfO₂ with 6.7 F per nm²", "note": "[surface] + 2 C₂H₆ → [vacancy] + HfF₂(C₂H₅)₂ + 2 HF. It starts from a rebuilt surface, 0.21 eV below the prepared one in r²SCAN+rVV10, in which the Hf atom has 5 F and 1 O as neighbours. An O and an F beside that atom have traded sites. Around the vacancy, 1 of the surface's own O has changed site. That state's energy includes this, on which the methods can differ much. The whole face can rebuild to a lower form. Its own record lists a doubt.", "r²SCAN+rVV10": 9.38, "HSE06-D3(BJ)": 8.89, "rev-vdW-DF2": 8.35, "RPBE": 6.8, "ωB97M-V": 9.41}, {"member": "chlorinated monoclinic HfO₂(-111), with 9.2 Cl per nm²", "note": "[surface] + 2 C₂H₆ → [vacancy] + HfCl₂(C₂H₅)₂ + 2 HCl. It starts from a rebuilt surface, 0.76 eV below the prepared one in r²SCAN+rVV10, in which the Hf atom has already come out onto the surface, 3.2 Å from its site, and has 5 Cl and 1 O as neighbours. Some O and Cl have also changed sites. Around the vacancy, 1 of the surface's own O has changed site. That state's energy includes this, on which the methods can differ much. Its own record lists a doubt.", "r²SCAN+rVV10": 6.71, "HSE06-D3(BJ)": 6.86, "rev-vdW-DF2": 6.13, "RPBE": 4.4, "ωB97M-V": 6.84}, {"member": "fluorinated monoclinic HfO₂(-111), with 18.3 F per nm²", "note": "[surface] + 2 C₂H₆ → [vacancy] + HfF₂(C₂H₅)₂ + 2 HF. It starts from a rebuilt surface, 1.19 eV below the prepared one in r²SCAN+rVV10, in which the Hf atom has already come out onto the surface, 6.3 Å from its site, and has 6 F as neighbours. An O and an F have also traded sites 8 Å from that atom, which gives 0.2 eV of that gain. The whole face can rebuild to a lower form. Its own record lists a doubt.", "r²SCAN+rVV10": 7.63, "HSE06-D3(BJ)": 7.21, "rev-vdW-DF2": 6.9, "RPBE": 5.85, "ωB97M-V": 7.61}], "agreement": {"margin": 0.03, "all methods but RPBE": {"on_each_member's_sign": {"agree": 3, "disagree": 0}, "on_each_pair's_order": {"agree": 3, "disagree": 0}}, "all methods": {"on_each_member's_sign": {"agree": 3, "disagree": 0}, "on_each_pair's_order": {"agree": 3, "disagree": 0}}, "HSE06-D3(BJ) against r²SCAN+rVV10": {"on_each_member's_sign": {"agree": 3, "disagree": 0}, "on_each_pair's_order": {"agree": 3, "disagree": 0}, "mean_difference": -0.253, "mean_absolute_difference_as_percent_of_the_mean_size": 4.5, "mean_absolute_difference_in_changes_between_members_as_percent_of_their_mean_size": 24.0}, "rev-vdW-DF2 against r²SCAN+rVV10": {"on_each_member's_sign": {"agree": 3, "disagree": 0}, "on_each_pair's_order": {"agree": 3, "disagree": 0}, "mean_difference": -0.78, "mean_absolute_difference_as_percent_of_the_mean_size": 9.9, "mean_absolute_difference_in_changes_between_members_as_percent_of_their_mean_size": 16.9}, "ωB97M-V against r²SCAN+rVV10": {"on_each_member's_sign": {"agree": 3, "disagree": 0}, "on_each_pair's_order": {"agree": 3, "disagree": 0}, "mean_difference": 0.0467, "mean_absolute_difference_as_percent_of_the_mean_size": 0.8, "mean_absolute_difference_in_changes_between_members_as_percent_of_their_mean_size": 5.6}, "RPBE against r²SCAN+rVV10": {"on_each_member's_sign": {"agree": 3, "disagree": 0}, "on_each_pair's_order": {"agree": 3, "disagree": 0}, "mean_difference": -2.22, "mean_absolute_difference_as_percent_of_the_mean_size": 28.1, "mean_absolute_difference_in_changes_between_members_as_percent_of_their_mean_size": 30.0}}}, {"quantity": "the energy to take up the last ligand from another reagent, in eV", "methods_and_checks": ["A model of a step in thermal atomic layer etching. Materials and reagents are varied systematically, so this pair needn't be a known or workable etch. Each value is the energy of its equation's right side less the left, so a large positive one is a very unfavourable step. What isn't in square brackets is a gas. Each gas is the one written molecule, though some would condense or form dimers, as those of Al and Ga do strongly. Plane-wave PAW DFT, with no zero-point terms. Learned potentials proposed the structures, r²SCAN+rVV10 converged them, and any other method is a single point on those. RPBE has no dispersion term, so can put a state that dispersion binds, as it does a large adsorbed molecule, far too high. This sort missed our check against the temperatures at which chlorosilanes and TiCl₄ begin to etch fluoride powders, which tests only an order. Over 17 cases, the energy of an atom's whole removal from one flat face in r²SCAN+rVV10 put 28 of 38 like pairs (74%) in the measured order, where the mark was 75% and chance gives 50%. Those cases rest on seven slabs, and no other ligand or sort of surface was tested. With two or more ligands on the atom, one search alone can miss a far lower form. "], "members": [{"member": "amorphous HfO₂ with 6.7 F per nm²", "note": "[Hf with 1 C₂H₅] + Zn(C₂H₅)₂ → [Hf with 2 C₂H₅] + ZnF(C₂H₅). It starts from a rebuilt surface, 0.21 eV below the prepared one in r²SCAN+rVV10, in which the Hf atom has 5 F and 1 O as neighbours. An O and an F beside that atom have traded sites. With 2 C₂H₅, 1 of the surface's own O has changed site. That state's energy includes this, on which the methods can differ much. By a learned potential, the surface with 2 C₂H₅ on its Hf atom and 2 F fewer is metastable by about 0.5 eV. The whole face can rebuild to a lower form. Its own record lists a doubt.", "r²SCAN+rVV10": 1.56, "HSE06-D3(BJ)": 1.56, "rev-vdW-DF2": 1.54, "RPBE": 2.2, "ωB97M-V": 1.51}, {"member": "fluorinated monoclinic HfO₂(-111), with 18.3 F per nm²", "note": "[Hf with 1 C₂H₅] + Zn(C₂H₅)₂ → [Hf with 2 C₂H₅] + ZnF(C₂H₅). It starts from a rebuilt surface, 1.19 eV below the prepared one in r²SCAN+rVV10, in which the Hf atom has already come out onto the surface, 6.3 Å from its site, and has 6 F as neighbours. An O and an F have also traded sites 8 Å from that atom, which gives 0.2 eV of that gain. With 1 C₂H₅, 1 of the surface's own O has changed site. That state's energy includes this, on which the methods can differ much. With 1 C₂H₅, the Hf atom has moved 6.4 Å from its place in the rebuilt surface. With 2 C₂H₅, a form with a ligand on a neighbouring atom may lie lower. With 2 C₂H₅, 1 of the surface's own O has changed site. That state's energy includes this, on which the methods can differ much. With 2 C₂H₅, the Hf atom has moved 6.4 Å from its place in the rebuilt surface. The whole face can rebuild to a lower form. Its own record lists a doubt.", "r²SCAN+rVV10": 1.03, "HSE06-D3(BJ)": 1.0, "rev-vdW-DF2": 1.04, "ωB97M-V": 1.0}]}, {"quantity": "the energy of the whole removal from this site by that reagent, in eV", "methods_and_checks": ["A model of a step in thermal atomic layer etching. Materials and reagents are varied systematically, so this pair needn't be a known or workable etch. Each value is the energy of its equation's right side less the left, so a large positive one is a very unfavourable step. What isn't in square brackets is a gas. Each gas is the one written molecule, though some would condense or form dimers, as those of Al and Ga do strongly. Plane-wave PAW DFT, with no zero-point terms. Learned potentials proposed the structures, r²SCAN+rVV10 converged them, and any other method is a single point on those. RPBE has no dispersion term, so can put a state that dispersion binds, as it does a large adsorbed molecule, far too high. This sort missed our check against the temperatures at which chlorosilanes and TiCl₄ begin to etch fluoride powders, which tests only an order. Over 17 cases, the energy of an atom's whole removal from one flat face in r²SCAN+rVV10 put 28 of 38 like pairs (74%) in the measured order, where the mark was 75% and chance gives 50%. Those cases rest on seven slabs, and no other ligand or sort of surface was tested. With two or more ligands on the atom, one search alone can miss a far lower form. "], "members": [{"member": "amorphous HfO₂ with 6.7 F per nm²", "note": "[surface] + 2 Zn(C₂H₅)₂ → [vacancy] + HfF₂(C₂H₅)₂ + 2 ZnF(C₂H₅). It starts from a rebuilt surface, 0.21 eV below the prepared one in r²SCAN+rVV10, in which the Hf atom has 5 F and 1 O as neighbours. An O and an F beside that atom have traded sites. Around the vacancy, 1 of the surface's own O has changed site. That state's energy includes this, on which the methods can differ much. The whole face can rebuild to a lower form. Its own record lists a doubt.", "r²SCAN+rVV10": 6.75, "HSE06-D3(BJ)": 6.45, "rev-vdW-DF2": 5.81, "RPBE": 4.23, "ωB97M-V": 6.88}, {"member": "fluorinated monoclinic HfO₂(-111), with 18.3 F per nm²", "note": "[surface] + 2 Zn(C₂H₅)₂ → [vacancy] + HfF₂(C₂H₅)₂ + 2 ZnF(C₂H₅). It starts from a rebuilt surface, 1.19 eV below the prepared one in r²SCAN+rVV10, in which the Hf atom has already come out onto the surface, 6.3 Å from its site, and has 6 F as neighbours. An O and an F have also traded sites 8 Å from that atom, which gives 0.2 eV of that gain. The whole face can rebuild to a lower form. Its own record lists a doubt.", "r²SCAN+rVV10": 5.0, "HSE06-D3(BJ)": 4.77, "rev-vdW-DF2": 4.37, "RPBE": 3.29, "ωB97M-V": 5.09}], "agreement": {"margin": 0.03, "all methods but RPBE": {"on_each_member's_sign": {"agree": 2, "disagree": 0}, "on_each_pair's_order": {"agree": 1, "disagree": 0}}, "all methods": {"on_each_member's_sign": {"agree": 2, "disagree": 0}, "on_each_pair's_order": {"agree": 1, "disagree": 0}}, "HSE06-D3(BJ) against r²SCAN+rVV10": {"on_each_member's_sign": {"agree": 2, "disagree": 0}, "on_each_pair's_order": {"agree": 1, "disagree": 0}, "mean_difference": -0.265, "mean_absolute_difference_as_percent_of_the_mean_size": 4.5, "mean_absolute_difference_in_changes_between_members_as_percent_of_their_mean_size": 4.0}, "rev-vdW-DF2 against r²SCAN+rVV10": {"on_each_member's_sign": {"agree": 2, "disagree": 0}, "on_each_pair's_order": {"agree": 1, "disagree": 0}, "mean_difference": -0.785, "mean_absolute_difference_as_percent_of_the_mean_size": 13.4, "mean_absolute_difference_in_changes_between_members_as_percent_of_their_mean_size": 17.7}, "ωB97M-V against r²SCAN+rVV10": {"on_each_member's_sign": {"agree": 2, "disagree": 0}, "on_each_pair's_order": {"agree": 1, "disagree": 0}, "mean_difference": 0.11, "mean_absolute_difference_as_percent_of_the_mean_size": 1.9, "mean_absolute_difference_in_changes_between_members_as_percent_of_their_mean_size": 2.3}, "RPBE against r²SCAN+rVV10": {"on_each_member's_sign": {"agree": 2, "disagree": 0}, "on_each_pair's_order": {"agree": 1, "disagree": 0}, "mean_difference": -2.11, "mean_absolute_difference_as_percent_of_the_mean_size": 36.0, "mean_absolute_difference_in_changes_between_members_as_percent_of_their_mean_size": 46.3}}}]}